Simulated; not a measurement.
{"formula": "MgZnS2", "space_group": "P3m1", "property": "surface energy and band edges", "of": {"face": "(1 1 -2 0)", "termination": "MgZnS2, with MgZnS2 at 1.96 Å beneath it as cut"}, "method": {"name": "r²SCAN on a slab, with HSE06 for the band edges that are marked so", "program": "dft", "known_error": "In our tests on ten faces, ionisation energies were on average 0.4 eV off in HSE06 and 0.8 in r²SCAN, and up to 1.1 and 1.7 too low (MgO), and seven faces' affinities 0.3 and 0.4 eV off on average, and up to 0.9 and 1.2; the surface energy is untested."}, "notes": ["The cut breaks 4.6 Mg–S (2.41 Å) and 4.6 Zn–S (2.38 Å) bonds per nm², for the two new faces together.", "The slab is bare and stoichiometric. A learned potential (PET-OMat) chose its cut and starting positions, from which r²SCAN relaxed it, with its middle held. A reconstruction may have been missed.", "The remaining notes are on the crystal's structure and ground state.", "The gap in r²SCAN is typically 20 to 30% too narrow, by our tests."], "values": {"surface_energy_J_per_m2": 0.54, "ionisation_energy_eV": 6.43, "electron_affinity_eV": 3.39, "ionisation_energy_hse06_eV": 6.87, "electron_affinity_hse06_eV": 3.2, "gap_at_face_eV": 3.05, "tensile_surface_stress_averaged_over_directions_N_per_m": 0.2, "outer_atoms_move_out_from_slab_middle_A": {"Mg": -0.24, "S": {"least": -0.01, "greatest": 0.21}, "Zn": -0.52}}, "structure": {"cell": {"a": 3.91, "c": 6.384}, "sites": [["Mg", "1a", 0, 0, 0], ["Zn", "1b", "1/3", "2/3", 0.498], ["S", "1a", 0, 0, 0.6145], ["S", "1b", "1/3", "2/3", 0.132]], "relaxed_in": "r²SCAN", "starting_structure": "a calculated one from the Open Quantum Materials Database", "slab": {"atoms": 40, "thickness_A": 19.6, "surface_cell": {"a": 6.38, "b": 6.77, "gamma": 90.0}}}, "ground_state": {"method": "r²SCAN", "program": "dft", "energy_above_hull_meV_per_atom": 32, "magnetic_order": "none"}, "run_times": {"this_property": ["The learned potential PET-OMat, first guess at the structure, which DFT may not use (4 atoms): 12 s on 4 vCPUs (AMD EPYC).", "The learned potential PET-OMat, screening and relaxations of candidate slabs, 4 runs (at most 128 atoms): from 43 s (1 face) to 3.0 min (12 faces) on 16 vCPUs, summing to 5.6 min.", "r²SCAN single point, 9 runs (cell with vacuum): from 12 s (40 atoms, 12 k-points) to 4.6 min (44 atoms, 70 k-points) on 16 vCPUs, summing to 9.0 min.", "r²SCAN single point, 9 runs: from 11 s (4 atoms, 180 k-points) to 1.8 min (4 atoms, 2,800 k-points) on 4 vCPUs (Intel Xeon), summing to 5.1 min.", "r²SCAN relaxation in a fixed cell, 6 runs (cell with vacuum): from 15 s (20 atoms, 15 k-points, 4 steps) to 79 s (56 atoms, 6 k-points, 8 steps) on 16 vCPUs (Intel Xeon), summing to 4.3 min.", "r²SCAN single point with band energies, 3 runs (cell with vacuum): from 50 s (28 atoms, 24 k-points, bands at 26 k-points) to 3.2 min (80 atoms, 9 k-points, bands at 17 k-points) on 16 vCPUs (Intel Xeon), summing to 5.2 min.", "r²SCAN single point with band energies, 2 runs (4 atoms, bands at 1 k-point): 5 s (75 k-points) and 6 s (108 k-points) on 4 vCPUs (Intel Xeon).", "HSE06 single point with band energies (4 atoms, 75 k-points, bands at 1 k-point): 13 s on 16 vCPUs (Intel Xeon).", "HSE06 single point, 3 runs (cell with vacuum): from 22 s (28 atoms, 4 k-points) to 2.5 min (56 atoms, 4 k-points) on 16 vCPUs (Intel Xeon), summing to 3.4 min.", "Together these used 7.7 vCPU-hours.", "These runs were for 4 cuts of its faces together."]}}